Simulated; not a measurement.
{"title": "Selective deposition: binding and first reactions of Hf(NEtMe)₄ [tetrakis(ethylmethylamido)hafnium] on α-cristobalite SiO₂(101) with 4.9 NH₂ per nm²", "notation": "A star marks what is bound to the surface. NEtMe is ethylmethylamido.", "series": [{"series": "Selective deposition: Hf(NEtMe)₄ [tetrakis(ethylmethylamido)hafnium] on each surface", "what_changes": "the surface"}, {"series": "Selective deposition: each precursor on α-cristobalite SiO₂(101) with 4.9 NH₂ per nm²", "what_changes": "the precursor"}], "method": {"slab": "The slab was cut from the bulk crystal, with two sheets of tetrahedra. Its lowest layers are held at the bulk's places, and their cut bonds are capped with H. Its top was annealed with the learned potential PET-MAD-S 1.6, and r²SCAN+rVV10 then chose among several forms. For this record DFT relaxed all but the 40 held atoms of the slab's 120 (Si₃₂N₈H₂₄O₅₆), in a periodic cell of 12.86 by 12.86 Å at 99° (1.63 nm²) that is 32.5 Å high.", "dft": "Plane-wave PAW DFT, with a cutoff of 540 eV (around which the plane waves fade out), the Γ point alone, Gaussian smearing of 0.01 eV and a dipole correction. Each gas is one molecule in a box, at the same cutoff. Structures were converged on r²SCAN+rVV10's own forces, to 0.03 eV/Å unless a doubt says otherwise, by our optimiser, in which a learned potential only chooses the next point. Each energy is then a single point with a search for lower electronic states, magnetic ones included. The values in HSE06-D3(BJ), optB88-vdW, rev-vdW-DF2 and ωB97M-V are such single points on r²SCAN+rVV10's structures, and not those methods' own minima or saddles. The values on a finer k-mesh are single points on the same structures.", "search_for_poses": "Poses of the whole molecule were proposed by the learned potential PET-MAD-S 1.6.0 and another learned potential, from 240 starts and by brief heating. DFT relaxed 6 of the lowest. The bound state is the lowest that stayed whole, of those and of the reactions' own starts, and a lower one may exist.", "search_for_reactions": "The sorts of reaction were chosen by rule, from the molecule's groups and the face's sites. Each was searched with the potential PET-MAD (PET-MAD-S 1.6, learned from r²SCAN without spin), with D3(BJ) added, from many docked starts at a few sites of each kind and from the lowest poses, by climbing from half-made bonds and by driving them. A second search with a learned potential proposed further paths. DFT followed the likeliest paths of the likeliest sorts, going by their tops and by how firmly their products are held. A product is its own path's, and a lower one may lie at another site. A saddle has a negative curvature in DFT, and was followed down on both sides. No barrier was searched for between the gas, the bound state and a path's own start. A lower path, or another reaction altogether, may exist.", "warnings": "The optimiser's points go through the program's interface for dynamics, which can warn of a trajectory's energy whenever the search jumps to an unrelated structure. A real change of electronic state at a given structure shows against its single point, and is then listed as a doubt.", "states": "All of these are r²SCAN+rVV10's, unless a key names another method. An atom's number is its place in the cell, and a bonded neighbour is any atom within about 1.3 times the sum of the covalent radii, which at a saddle can be a mere contact. Energies count from the surface before the step, with any arriving gas far away. An imaginary wavenumber is from DFT's curvature along a direction that the optimiser's model gave, so its size is a lower limit. A slab's gap and edges are those of the whole thin slab at its k-points, surface states and underside included, so they aren't the material's own. Where a molecule has no bound empty level, its LUMO is a state of its box. The dipole is the whole cell's, and is positive where its positive end is on top. Lists of vibrations hold the other atoms still, and so can give a smaller imaginary one. Positions are those of the molecule and the atoms that hold it, with the vacuum along +z."}, "known_errors": ["This method's transition states missed our check against measurements: r²SCAN+rVV10 put 18 of 19, mostly of small molecules on silicon and metals, lower against the gas than experiments do, and was off by 0.38 eV on average (76% of their mean size, or 3.7 decades in a rate at 250 °C), and rev-vdW-DF2 by 0.30 eV (59%). A second check judged r²SCAN+rVV10's mean errors by pass marks that we fixed beforehand. Its measurements are mostly of small molecules, and its desorptions mostly of weakly bound ones, near 200 K. The 55 free-energy barriers to desorption from metals were 22% off, mostly too high, which passes, but is no better than guessing one value for all (rev-vdW-DF2 was 30% off, mostly too low, and misses). Without Au and Ag r²SCAN+rVV10's error is 32%, which would miss. The 31 on bare oxides and graphite were 18% off, which passes (rev-vdW-DF2 was 29% off, and misses). The 20 prefactors of desorption were 1.5 decades off, mostly too high, which only just passes, but is no better than guessing one value for all. The 16 free-energy barriers to a first reaction on metals were 26% off, mostly too low, which misses (rev-vdW-DF2 was 26% off, mostly too low, and misses). The 14 free-energy barriers to a layer's decomposition on metals were 51% off, mostly too high, which misses, and is no better than guessing one value for all (rev-vdW-DF2 was 50% off, and misses). The worst was four times too high, in a perfect layer that left its fragments no free site, and 3 more layers gave no value. The 10 chances that a precursor reacts at a collision were 4.2 decades off, too high in 8, which misses, and is no better than guessing one value for all (rev-vdW-DF2 was 4.0 decades off, too high in 8, and misses). About half of those references are our estimates from the dose that saturates a face, whereas the calculation is for its best site. The 12 chances that H₂ or CH₄ reacts at a collision with a metal were 1.6 decades off, too high in 12, which passes (rev-vdW-DF2 was 1.0 decades off, too high in 10, and passes). The 43 full layers' densities were 27% off, which misses. On metals the outcome was right for 42 of 43 molecules that react on heating, and 18 of 27 that leave whole, which misses. Another 5 of its slowest cases hadn't ended. No rate was checked for a precursor of Mo, Ru or Hf, on a native oxide, or for any precursor on a layer.", "In r²SCAN+rVV10, 39 bound states moved by 0.02 eV on average (1% of the binding), and by 0.2 eV at most. The tops of 34 fastest reactions moved by 0.11 eV (11% of the barrier): four were lower by 0.1 to 0.5 eV, and three were higher, the worst by 0.8 and 1.2 eV. Once a slower reaction's top fell by 0.5 eV, which made it the fastest. Both searches share their potentials and their rules for sites, so they can miss the same path.", "Outside the rates, energies are electronic ones, extrapolated to no smearing, with no zero-point, thermal or entropy terms and no spin–orbit coupling. They hold for this slab and coverage, and the slab's size wasn't varied for this case.", "The face is one ideal slab, without steps, defects or impurities other than any that its description names, and it carries one such molecule in each cell.", "These are calculated steps on ideal slabs, and no forecast of whether or where a film grows, even where the methods agree. A rule that we built on such steps called 22 of 50 published cases of selective deposition rightly (44%), where always saying “no selectivity” gets 25.", "The aminated cristobalite slab isn't in its lowest form. The values here count from the slab as it was prepared, unless they say otherwise. We didn't test whether a state has taken a lower form."], "doubts": ["Some of these results are doubtful; see the notes after them."], "binding": {"value": {"quantity": "adsorption energy, which is negative where it binds. With its sign turned it's the barrier to desorption, if none lies in the way of adsorption", "eV": {"r²SCAN+rVV10": -0.93, "HSE06-D3(BJ)": -0.96, "optB88-vdW": -1.12, "rev-vdW-DF2": -0.71, "ωB97M-V": -1.03, "r²SCAN+rVV10 on a finer k-mesh": -0.93}, "agreement": "The slab's 5 methods with dispersion agree on the sign, and span 0.41 eV, or 44% of r²SCAN+rVV10's value."}, "relaxed_poses_above_the_lowest_in_r²SCAN+rVV10_eV": "0.00, 0.00, 0.01, 0.02, 0.05, 0.06. These are the relaxations' own energies, before any search for a lower magnetic state.", "held_by": "1 bond between its Hf and the face's N", "shortest_distances_Å": {"its Hf to the face's N": 2.61}, "states": {"the surface alone": {"bonded_neighbours_Å": {"N109": "H117 1.01, H113 1.01, Si81 1.71", "H117": "N109 1.01"}, "bader_charges_e": {"N109": -1.59, "H117": 0.39}, "gap_eV": {"r²SCAN+rVV10": 5.43, "HSE06-D3(BJ)": 6.09}, "band_edges_from_the_vacuum_eV": {"r²SCAN+rVV10": {"highest_filled": -5.94, "lowest_empty": -0.5}, "HSE06-D3(BJ)": {"highest_filled": -6.7, "lowest_empty": -0.61}}, "dipole_e_Å": 1.29}, "the free molecule": {"bonded_neighbours_Å": {"Hf121": "N136 2.03, N124 2.04, N160 2.05, N148 2.05"}, "bader_charges_e": {"Hf121": 2.41}, "homo_lumo_gap_eV": {"r²SCAN+rVV10": 4.32, "HSE06-D3(BJ)": 4.78}}, "the bound molecule": {"bonded_neighbours_Å": {"N109": "H117 1.02, H113 1.02, Si81 1.73, Hf121 2.61", "H117": "N109 1.02", "Hf121": "N136 2.05, N124 2.06, N148 2.07, N160 2.10, N109 2.61"}, "bader_charges_e": {"N109": -1.61, "H117": 0.4, "Hf121": 2.45, "sum over the atoms from the gas": -0.02}, "gap_eV": {"r²SCAN+rVV10": 3.37, "HSE06-D3(BJ)": 3.98}, "dipole_e_Å": 0.67}}, "vibrations": {"method": "r²SCAN+rVV10, harmonic, with imaginary wavenumbers written as negative", "moving_atoms": "C12H34HfN5", "zero_point_energy_less_the_reactants_eV": 0.07, "wavenumbers_per_cm": [3452, 3365, 3105, 3098, 3093, 3092, 3089, 3088, 3088, 3079, 3077, 3076, 3052, 3048, 3047, 3040, 3021, 3015, 3005, 3003, 2969, 2968, 2964, 2944, 2931, 2922, 2912, 2903, 2903, 2895, 2894, 2892, 2883, 2866, 1580, 1510, 1507, 1505, 1503, 1501, 1498, 1496, 1495, 1491, 1486, 1483, 1481, 1480, 1479, 1478, 1474, 1471, 1464, 1461, 1458, 1443, 1442, 1434, 1433, 1397, 1391, 1382, 1381, 1372, 1369, 1361, 1358, 1330, 1325, 1297, 1281, 1245, 1233, 1231, 1226, 1171, 1165, 1163, 1159, 1149, 1126, 1125, 1114, 1109, 1104, 1099, 1098, 1089, 1086, 1066, 1062, 1043, 1033, 1001, 992, 986, 897, 888, 883, 880, 820, 798, 798, 795, 794, 677, 565, 556, 536, 508, 496, 444, 428, 413, 402, 338, 331, 319, 315, 306, 299, 289, 285, 269, 256, 254, 248, 243, 232, 224, 223, 212, 198, 192, 181, 166, 161, 145, 144, 134, 127, 118, 115, 103, 97, 90, 81, 76, 67, 49, 44, 42, 34, 27, 20, 14]}, "positions_Å": "Si81 5.14 12.28 12.80; N109 4.92 11.62 14.39; H113 3.95 11.30 14.50; H117 5.54 10.83 14.56; Hf121 5.37 12.28 16.88; C122 7.67 15.38 16.38; C123 6.26 15.27 16.98; N124 5.43 14.26 16.34; C125 4.70 14.81 15.21; H126 8.26 14.50 16.65; H127 7.64 15.43 15.29; H128 8.19 16.27 16.76; H129 5.76 16.25 16.92; H130 6.35 15.04 18.05; H131 4.00 14.09 14.80; H132 4.11 15.70 15.51; H133 5.35 15.12 14.38; C134 4.62 13.40 20.87; C135 4.94 12.18 20.01; N136 5.81 12.46 18.87; C137 7.14 12.85 19.29; H138 4.20 14.20 20.26; H139 5.51 13.79 21.37; H140 3.90 13.14 21.65; H141 5.41 11.41 20.65; H142 4.01 11.75 19.63; H143 7.17 13.81 19.81; H144 7.80 12.93 18.42; H145 7.58 12.10 19.97; C146 2.27 13.32 17.61; C147 2.28 11.80 17.52; N148 3.56 11.29 17.09; C149 3.52 9.86 16.91; H150 2.47 13.76 16.64; H151 3.03 13.68 18.31; H152 1.30 13.68 17.96; H153 2.01 11.37 18.50; H154 1.48 11.48 16.83; H155 4.49 9.48 16.58; H156 2.78 9.55 16.15; H157 3.26 9.32 17.84; C158 6.94 9.30 17.99; C159 7.83 10.28 17.26; N160 7.12 11.21 16.41; C161 8.05 11.85 15.49; H162 6.42 8.64 17.29; H163 6.19 9.83 18.59; H164 7.53 8.67 18.67; H165 8.54 9.71 16.63; H166 8.47 10.81 17.99; H167 7.56 12.62 14.89; H168 8.51 11.13 14.80; H169 8.88 12.34 16.04"}, "reactions": [{"sort": "exchange of its NEtMe with the face's N–H", "equation": "N–H* + Hf(NEtMe)₄ → N–Hf(NEtMe)₃* + HNEtMe", "reacting_bonds": {"where_the_path's_search_began": "at an NH₂ bonded to one Si, with that group's own hydrogen", "bonds_to_form": ["H117–N160", "Hf121–N109"], "bonds_to_break": ["N109–H117"], "bonds_free_to_break_or_stay": ["Hf121–N160"]}, "outcome": "One saddle was found on the path. The product has a lower form, which DFT relaxed from another start, and the way to it wasn't calculated.", "values": [{"quantity": "barrier, from the bound molecule to the highest saddle", "eV": {"r²SCAN+rVV10": 0.4, "HSE06-D3(BJ)": 0.44, "optB88-vdW": 0.44, "rev-vdW-DF2": 0.4, "ωB97M-V": 0.53, "r²SCAN+rVV10 on a finer k-mesh": 0.4}, "agreement": "The slab's 5 methods with dispersion span 0.13 eV, or 32% of r²SCAN+rVV10's value."}, {"quantity": "energy of the highest saddle, from the reactants apart", "eV": {"r²SCAN+rVV10": -0.52, "HSE06-D3(BJ)": -0.52, "optB88-vdW": -0.69, "rev-vdW-DF2": -0.32, "ωB97M-V": -0.5, "r²SCAN+rVV10 on a finer k-mesh": -0.52}, "agreement": "The slab's 5 methods with dispersion agree on the sign, and span 0.37 eV, or 71% of r²SCAN+rVV10's value."}, {"quantity": "reaction energy with all the products on the surface, from the reactants apart", "eV": {"r²SCAN+rVV10": -1.23, "HSE06-D3(BJ)": -1.25, "optB88-vdW": -1.39, "rev-vdW-DF2": -0.97, "ωB97M-V": -1.39, "r²SCAN+rVV10 on a finer k-mesh": -1.23}, "agreement": "The slab's 5 methods with dispersion agree on the sign, and span 0.42 eV, or 34% of r²SCAN+rVV10's value."}, {"quantity": "reaction energy with the by-product in the gas, from the reactants apart", "eV": {"r²SCAN+rVV10": -0.72, "HSE06-D3(BJ)": -0.86, "optB88-vdW": -0.86, "rev-vdW-DF2": -0.6, "ωB97M-V": -0.78, "r²SCAN+rVV10 on a finer k-mesh": -0.72}, "agreement": "The slab's 5 methods with dispersion agree on the sign, and span 0.26 eV, or 36% of r²SCAN+rVV10's value."}, {"quantity": "the same, with the product in its settled form", "eV": {"r²SCAN+rVV10": -0.91, "HSE06-D3(BJ)": -1.0, "optB88-vdW": -1.01, "rev-vdW-DF2": -0.74, "ωB97M-V": -1.0, "r²SCAN+rVV10 on a finer k-mesh": -0.91}, "agreement": "The slab's 5 methods with dispersion agree on the sign, and span 0.27 eV, or 30% of r²SCAN+rVV10's value."}, {"quantity": "desorption energy of the by-product, which includes the surface's relaxation afterwards, with no barrier searched for", "eV": {"r²SCAN+rVV10": 0.52, "HSE06-D3(BJ)": 0.39, "optB88-vdW": 0.53, "rev-vdW-DF2": 0.37, "ωB97M-V": 0.61, "r²SCAN+rVV10 on a finer k-mesh": 0.52}, "agreement": "The slab's 5 methods with dispersion agree on the sign, and span 0.24 eV, or 46% of r²SCAN+rVV10's value."}], "states": [{"state": "the path's start", "is": "a minimum", "energy_eV": -0.93, "lengths_Å": {"H117–N160": 2.37, "Hf121–N109": 2.64, "N109–H117": 1.02, "Hf121–N160": 2.1}, "bonded_neighbours_Å": {"N109": "H117 1.02, H113 1.02, Si81 1.73, Hf121 2.64", "H117": "N109 1.02", "Hf121": "N136 2.05, N124 2.06, N148 2.06, N160 2.10, N109 2.64", "N160": "C159 1.45, C161 1.46, Hf121 2.10"}, "bader_charges_e": {"N109": -1.62, "H117": 0.41, "Hf121": 2.45, "N160": -1.26, "sum over the atoms from the gas": -0.02}, "gap_eV": {"r²SCAN+rVV10": 3.38, "HSE06-D3(BJ)": 3.99}, "dipole_e_Å": 0.69}, {"state": "the saddle", "is": "a saddle", "energy_eV": -0.52, "lengths_Å": {"H117–N160": 1.35, "Hf121–N109": 2.43, "N109–H117": 1.27, "Hf121–N160": 2.26}, "angles_deg": {"N109–H117–N160": 148, "Hf121–N160–H117": 75, "H117–N109–Hf121": 70, "N160–Hf121–N109": 65}, "imaginary_wavenumber_per_cm": 1160, "bonded_neighbours_Å": {"N109": "H113 1.03, H117 1.27, Si81 1.71, Hf121 2.43", "H117": "N109 1.27, N160 1.35, Hf121 2.31", "Hf121": "N124 2.01, N148 2.05, N136 2.06, N160 2.26, N109 2.43, H117 2.31", "N160": "H117 1.35, C159 1.46, C161 1.46, Hf121 2.26"}, "bader_charges_e": {"N109": -1.78, "H117": 0.48, "Hf121": 2.45, "N160": -1.23}, "gap_eV": {"r²SCAN+rVV10": 3.77, "HSE06-D3(BJ)": 4.3}, "dipole_e_Å": 1.03}, {"state": "the path's end", "is": "a minimum", "energy_eV": -1.23, "lengths_Å": {"H117–N160": 1.02, "Hf121–N109": 2.21, "N109–H117": 2.45, "Hf121–N160": 2.4}, "bonded_neighbours_Å": {"N109": "H113 1.03, Si81 1.68, Hf121 2.21", "H117": "N160 1.02", "Hf121": "N124 2.03, N148 2.03, N136 2.12, N109 2.21, N160 2.40", "N160": "H117 1.02, C161 1.48, C159 1.48, Hf121 2.40"}, "bader_charges_e": {"N109": -1.86, "H117": 0.4, "Hf121": 2.47, "N160": -1.11}, "gap_eV": {"r²SCAN+rVV10": 3.59, "HSE06-D3(BJ)": 4.12}, "dipole_e_Å": 0.97}, {"state": "the surface after the step", "is": "a minimum", "lengths_Å": {"Hf121–N109": 2.06}, "bonded_neighbours_Å": {"N109": "H113 1.02, Si81 1.69, Hf121 2.06", "Hf121": "N148 2.02, N124 2.03, N136 2.04, N109 2.06, C149 2.83"}, "bader_charges_e": {"N109": -1.84, "Hf121": 2.42}, "gap_eV": {"r²SCAN+rVV10": 3.97, "HSE06-D3(BJ)": 4.47}, "band_edges_from_the_vacuum_eV": {"r²SCAN+rVV10": {"highest_filled": -4.65, "lowest_empty": -0.68}, "HSE06-D3(BJ)": {"highest_filled": -5.26, "lowest_empty": -0.79}}, "dipole_e_Å": 1.17}, {"state": "the leaving gas", "is": "a molecule of C₃H₉N", "lengths_Å": {"H117–N160": 1.01}, "bonded_neighbours_Å": {"H117": "N160 1.01", "N160": "H117 1.01, C161 1.45, C159 1.45"}, "bader_charges_e": {"H117": 0.33, "N160": -1.03}, "homo_lumo_gap_eV": {"r²SCAN+rVV10": 5.16, "HSE06-D3(BJ)": 5.61}}, {"state": "the settled product", "bonded_neighbours_Å": {"N109": "H113 1.02, Si81 1.69, Hf121 2.11", "Hf121": "N124 2.04, N148 2.06, N136 2.08, N109 2.11, N98 2.62"}, "bader_charges_e": {"N109": -1.81, "Hf121": 2.47}, "gap_eV": {"r²SCAN+rVV10": 3.73, "HSE06-D3(BJ)": 4.29}, "dipole_e_Å": 0.96}], "vibrations_at_its_top": {"method": "r²SCAN+rVV10, harmonic, with imaginary wavenumbers written as negative", "moving_atoms": "C12H34HfN5", "zero_point_energy_less_the_reactants_eV": -0.01, "wavenumbers_per_cm": [3367, 3102, 3100, 3099, 3098, 3094, 3089, 3085, 3083, 3081, 3075, 3057, 3057, 3043, 3037, 3027, 3025, 3017, 3011, 3010, 3008, 2983, 2970, 2961, 2949, 2940, 2928, 2919, 2916, 2911, 2908, 2896, 2889, 1637, 1533, 1512, 1509, 1508, 1505, 1502, 1502, 1497, 1495, 1491, 1487, 1483, 1482, 1480, 1478, 1475, 1472, 1468, 1466, 1458, 1454, 1447, 1443, 1435, 1434, 1401, 1390, 1387, 1383, 1379, 1370, 1363, 1357, 1329, 1326, 1298, 1295, 1244, 1234, 1232, 1230, 1178, 1169, 1166, 1159, 1136, 1132, 1126, 1121, 1110, 1103, 1098, 1096, 1084, 1083, 1072, 1071, 1060, 1040, 1025, 1001, 989, 898, 890, 886, 884, 804, 803, 800, 795, 760, 697, 568, 564, 513, 499, 464, 443, 419, 408, 373, 352, 344, 331, 326, 315, 313, 290, 281, 276, 259, 255, 246, 238, 233, 222, 217, 204, 190, 187, 176, 174, 169, 158, 148, 141, 133, 120, 104, 99, 92, 88, 81, 76, 67, 55, 49, 37, 28, 24, 21, -1153]}, "positions_Å": {"the saddle": "Si81 5.10 12.27 12.88; N109 4.81 11.71 14.46; H113 3.86 11.31 14.47; H117 5.68 11.09 15.13; Hf121 5.02 12.67 16.69; C122 7.91 15.39 16.28; C123 6.50 15.45 16.89; N124 5.56 14.55 16.24; C125 4.95 15.11 15.05; H126 8.37 14.42 16.49; H127 7.89 15.52 15.20; H128 8.55 16.17 16.70; H129 6.12 16.48 16.84; H130 6.56 15.19 17.95; H131 4.16 14.46 14.67; H132 4.49 16.09 15.25; H133 5.66 15.23 14.22; C134 4.89 13.69 20.80; C135 4.79 12.51 19.84; N136 5.62 12.62 18.66; C137 7.03 12.63 19.00; H138 4.69 14.63 20.28; H139 5.87 13.76 21.26; H140 4.16 13.58 21.61; H141 5.05 11.58 20.39; H142 3.75 12.40 19.52; H143 7.33 13.53 19.56; H144 7.65 12.59 18.10; H145 7.31 11.76 19.62; C146 2.53 14.87 17.69; C147 2.02 13.44 17.57; N148 3.01 12.50 17.10; C149 2.50 11.15 17.19; H150 2.89 15.25 16.73; H151 3.36 14.93 18.39; H152 1.73 15.52 18.04; H153 1.65 13.12 18.56; H154 1.14 13.41 16.91; H155 3.15 10.43 16.67; H156 1.51 11.07 16.72; H157 2.39 10.81 18.23; C158 5.58 9.28 17.53; C159 6.84 9.93 16.97; N160 6.56 11.10 16.16; C161 7.78 11.62 15.56; H162 4.91 8.98 16.73; H163 5.05 9.97 18.20; H164 5.83 8.39 18.11; H165 7.38 9.19 16.37; H166 7.51 10.19 17.80; H167 7.56 12.47 14.91; H168 8.28 10.86 14.94; H169 8.51 11.94 16.32", "the surface after the step": "Si81 5.10 12.26 12.80; N109 4.84 11.57 14.32; H113 3.87 11.24 14.38; Hf121 5.59 12.20 16.14; C122 7.87 15.20 16.18; C123 6.54 15.08 16.91; N124 5.58 14.22 16.23; C125 4.65 14.95 15.38; H126 8.40 14.25 16.23; H127 7.73 15.45 15.12; H128 8.51 15.97 16.63; H129 6.09 16.08 17.05; H130 6.72 14.70 17.92; H131 3.93 14.27 14.91; H132 4.08 15.69 15.96; H133 5.15 15.48 14.56; C134 8.95 11.72 18.56; C135 7.97 10.89 17.73; N136 7.49 11.57 16.54; C137 8.49 11.70 15.50; H138 8.47 12.65 18.88; H139 9.84 11.98 18.00; H140 9.26 11.17 19.45; H141 8.46 9.94 17.44; H142 7.12 10.62 18.36; H143 9.35 12.30 15.82; H144 8.07 12.18 14.61; H145 8.88 10.72 15.19; C146 3.14 13.37 18.47; C147 3.33 11.87 18.47; N148 4.33 11.43 17.53; C149 4.41 9.98 17.45; H150 2.82 13.72 17.48; H151 4.07 13.88 18.72; H152 2.38 13.66 19.20; H153 3.59 11.52 19.48; H154 2.37 11.38 18.23; H155 5.18 9.66 16.73; H156 3.46 9.53 17.12; H157 4.68 9.52 18.42"}}], "rates": {"about": "Rates are by transition-state theory, from each named method's energies on r²SCAN+rVV10's structures, with a value for each temperature. The spread is the range of the methods' logarithms. rev-vdW-DF2 and optB88-vdW are close kin, so their agreement shows little. Gases are ideal, with their translation, rigid rotation, symmetry number and spin. Calculated vibrations are r²SCAN+rVV10's harmonic ones, of the whole molecule and of the surface's light atoms that it engages. A small imaginary one counts as real, and any under 50 cm⁻¹ is raised to that. Every site is taken to cover 0.2 nm², to match the calculated one, to ignore its neighbours and to trap each molecule that strikes it while it's empty. Desorption follows from that by detailed balance. “At once” marks a constant over kT/h, about 10¹³ s⁻¹, where this theory fails and no spread is given. A reaction's rate is how fast an unreacted site is converted for good, if that were its only reaction. A product can fall back until its by-product leaves, or until a further step uses it up, which is assumed to take a second. Only the time that a site spends unreacted is counted, so a rate can exceed that step's. The rate includes the wait for a molecule, so it can't exceed the collisions, and methods that all reach that limit may still differ on the barrier. Tunnelling, other conformers and a weakly bound molecule's free gliding are left out, so the spread isn't the whole error. These are single steps on an ideal face, and not rates of growth.", "celsius": [150, 250, 350, 450], "gas_pressure_Pa": 10, "log10_collisions_with_a_site_per_second": [4.1, 4.1, 4.0, 4.0], "the_whole_molecule": {"vibrations": "calculated", "entropy_of_adsorption_J_per_mol_K_at_250_C_and_1_bar": -259, "desorption": {"log10_rate_constant_per_second": {"r²SCAN+rVV10": [11.5, "at once", "at once", "at once"], "rev-vdW-DF2": ["at once", "at once", "at once", "at once"], "optB88-vdW": [9.2, 11.5, 13.1, "at once"], "HSE06-D3(BJ)": [11.2, "at once", "at once", "at once"], "ωB97M-V": [10.3, 12.5, "at once", "at once"]}}, "log10_share_of_sites_taken_if_it_did_not_react": {"r²SCAN+rVV10": [-7.4, -9.4, -10.7, -11.6], "rev-vdW-DF2": [-10.0, -11.4, -12.4, -13.1], "optB88-vdW": [-5.1, -7.5, -9.1, -10.2], "HSE06-D3(BJ)": [-7.1, -9.1, -10.4, -11.4], "ωB97M-V": [-6.2, -8.4, -9.9, -10.9], "spread": [4.9, 3.9, 3.3, 2.9]}}, "reactions": [{"equation": "N–H* + Hf(NEtMe)₄ → N–Hf(NEtMe)₃* + HNEtMe", "vibrations": "calculated", "over_its_transition_state_from_the_bound_molecule": {"log10_prefactor_per_second_at_250_C": 12.2, "arrhenius_activation_energy_eV_at_250_C": {"r²SCAN+rVV10": 0.32, "rev-vdW-DF2": 0.31, "optB88-vdW": 0.35, "HSE06-D3(BJ)": 0.35, "ωB97M-V": 0.45}, "log10_rate_constant_per_second": {"r²SCAN+rVV10": [8.3, 9.1, 9.6, 9.9], "rev-vdW-DF2": [8.4, 9.1, 9.6, 10.0], "optB88-vdW": [8.0, 8.8, 9.3, 9.7], "HSE06-D3(BJ)": [8.0, 8.8, 9.3, 9.7], "ωB97M-V": [6.8, 7.9, 8.6, 9.1], "spread": [1.6, 1.2, 1.0, 0.9]}}, "log10_reverse_rate_constant_per_second": {"r²SCAN+rVV10": [6.1, 7.4, 8.2, 8.9], "rev-vdW-DF2": [6.8, 8.0, 8.8, 9.3], "optB88-vdW": [6.1, 7.4, 8.3, 8.9], "HSE06-D3(BJ)": [5.9, 7.2, 8.1, 8.8], "ωB97M-V": [3.9, 5.6, 6.8, 7.6], "spread": [2.9, 2.4, 2.0, 1.7]}, "desorption_of_its_by_product": "at once", "log10_chance_that_a_colliding_molecule_reacts_before_it_leaves": {"r²SCAN+rVV10": [-3.2, -4.4, -5.1, -5.6], "rev-vdW-DF2": [-5.6, -6.3, -6.8, -7.1], "optB88-vdW": [-1.2, -2.8, -3.8, -4.5], "HSE06-D3(BJ)": [-3.2, -4.4, -5.1, -5.7], "ωB97M-V": [-3.5, -4.6, -5.3, -5.8], "spread": [4.4, 3.5, 3.0, 2.6]}, "log10_rate_per_site_per_second": {"r²SCAN+rVV10": [0.9, -0.3, -1.1, -1.7], "rev-vdW-DF2": [-1.5, -2.3, -2.8, -3.1], "optB88-vdW": [2.9, 1.3, 0.2, -0.5], "HSE06-D3(BJ)": [0.9, -0.3, -1.1, -1.7], "ωB97M-V": [0.6, -0.5, -1.3, -1.8], "spread": [4.4, 3.6, 3.0, 2.6]}}]}, "notes_on_the_results": {"doubts": ["Its top sheet keeps the crystal's tilts. In r²SCAN+rVV10 another pattern of tilts is lower, by 9 meV for each NH₂."]}, "run_times": ["placing of the adsorbate's starts, by geometry alone: 12 s on 4 vCPUs (Intel Xeon).", "relaxations with a learned potential, and not DFT, 2 runs (169 atoms): 2 to 61 s each on one shared H100.", "anneals by molecular dynamics, and relaxations with a learned potential, and not DFT, 2 runs (156 to 169 atoms): 33 to 48 s each on one shared H100.", "search for poses with the learned potential PET-MAD-S 1.6.0 and D3 (169 atoms): 2,475 s on 16 vCPUs (Intel Xeon).", "r²SCAN+rVV10 relaxation, with the learned potential PET-MAD choosing the steps, 12 runs (120 to 169 atoms): 45 to 248 s each on 16 vCPUs (AMD EPYC, Intel Xeon).", "r²SCAN+rVV10 single point, with a search for lower electronic states, 13 runs (120 to 169 atoms): 68 to 461 s each on 16 vCPUs (AMD EPYC, Intel Xeon).", "r²SCAN+rVV10 relaxation of a molecule in the DFT code, with the learned potential PET-MAD choosing the steps (49 atoms): 53 s on 16 vCPUs (AMD EPYC).", "r²SCAN+rVV10 single point of a molecule in the DFT code, with a search for lower electronic states, 2 runs (49 atoms): 85 to 148 s each on 16 vCPUs (AMD EPYC, Intel Xeon).", "search for the step's paths with the learned potential PET-MAD and D3(BJ) (169 atoms): 6,379 s on 16 vCPUs (Intel Xeon).", "first guesses at the step's saddles with the learned potential PET-MAD and D3(BJ) (169 atoms): 534 s on 16 vCPUs (Intel Xeon).", "searches for saddles and their ends with a learned potential, and not DFT, 3 runs (169 atoms): 34 to 242 s each on one shared H100.", "turning groups about their bonds, with no energies: 5 s on 4 vCPUs (AMD EPYC).", "checks of the proposed structures with the learned potential PET-MAD and D3(BJ) (169 atoms): 498 s on 8 vCPUs (Intel Xeon).", "r²SCAN+rVV10 search for saddles and their ends in the DFT code, with the learned potential PET-MAD choosing the steps (169 atoms): 2,865 s on 32 vCPUs (Intel Xeon).", "r²SCAN+rVV10 relaxation of a molecule in the DFT code, with the learned potential PET-MAD choosing the steps (13 atoms): 83 s on 8 vCPUs (Intel Xeon).", "r²SCAN+rVV10 single point of a molecule in the DFT code, with a search for lower electronic states, 2 runs (13 atoms): 59 to 108 s each on 8 vCPUs (Intel Xeon).", "rev-vdW-DF2 single point of a molecule in the DFT code, with a search for lower electronic states (49 atoms): 31 s on 16 vCPUs (AMD EPYC).", "optB88-vdW single point of a molecule in the DFT code, with a search for lower electronic states (49 atoms): 30 s on 16 vCPUs (AMD EPYC).", "HSE06-D3(BJ) single point of a molecule in the DFT code, with a search for lower electronic states (49 atoms): 14 s on one H200.", "ωB97M-V single point of a molecule in the DFT code, with a search for lower electronic states (49 atoms): 20 s on one H200.", "rev-vdW-DF2 single point of a molecule in the DFT code, with a search for lower electronic states (13 atoms): 35 s on 8 vCPUs (Intel Xeon).", "optB88-vdW single point of a molecule in the DFT code, with a search for lower electronic states (13 atoms): 39 s on 8 vCPUs (Intel Xeon).", "HSE06-D3(BJ) single point of a molecule in the DFT code, with a search for lower electronic states (13 atoms): 51 s on 8 vCPUs (Intel Xeon).", "ωB97M-V single point of a molecule in the DFT code, with a search for lower electronic states (13 atoms): 145 s on 8 vCPUs (Intel Xeon).", "rev-vdW-DF2 single point, with a search for lower electronic states, 3 runs (120 to 169 atoms): 114 to 205 s each on 16 vCPUs (Intel Xeon).", "optB88-vdW single point, with a search for lower electronic states, 3 runs (120 to 169 atoms): 37 to 131 s each on 16 vCPUs (AMD EPYC, Intel Xeon).", "HSE06-D3(BJ) single point, with a search for lower electronic states, 3 runs (120 to 169 atoms): 247 to 693 s each on 16 vCPUs (Intel Xeon).", "ωB97M-V single point, with a search for lower electronic states, 3 runs (120 to 169 atoms): 610 to 2,254 s each on 16 vCPUs (AMD EPYC, Intel Xeon).", "rev-vdW-DF2 single points on 4 structures in the DFT code, with a search for lower electronic states (169 atoms): 301 s on 16 vCPUs (AMD EPYC).", "optB88-vdW single points on 4 structures in the DFT code, with a search for lower electronic states (169 atoms): 864 s on 16 vCPUs (Intel Xeon).", "HSE06-D3(BJ) single points on 4 structures in the DFT code, with a search for lower electronic states (169 atoms): 1,632 s on 16 vCPUs (Intel Xeon).", "ωB97M-V single points on 4 structures in the DFT code, with a search for lower electronic states (169 atoms): 4,717 s on 16 vCPUs (Intel Xeon).", "r²SCAN+rVV10 single points on 4 structures in the DFT code, with a search for lower electronic states (169 atoms): 1,829 s on 16 vCPUs (Intel Xeon).", "r²SCAN+rVV10 force constants by finite differences in the DFT code, 18 runs (49 to 169 atoms): 792 to 4,181 s each on 16 vCPUs (AMD EPYC, Intel Xeon).", "r²SCAN+rVV10 force constants by finite differences in the DFT code (13 atoms): 468 s on 8 vCPUs (AMD EPYC)."]}